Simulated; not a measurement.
{"formula": "BiTeO4", "space_group": "C2", "property": "Raman spectrum", "method": {"name": "harmonic modes at Γ, from force constants, Born charges and Raman tensors by perturbation theory in r²SCAN, with Placzek's formula for a powder's areas at 532 nm and 300 K, off resonance", "program": "The DFT code, with our own scripts for the modes, their symmetries and their areas", "known_error": "In our tests on 40 insulators, half of 110 measured Raman lines were met within 1.4%, and nine in ten within 7%; the line of largest area was the one that is measured strongest in 8 of 10 crystals (whose spectra we took from memory), and no efficiency was set against a measured one."}, "notes": ["Strongest means of largest area. Widths aren't calculated, and a narrow line may stand taller.", "Only a few kinds of bond are examined in naming a mode's motion, so it may also stretch others.", "Polar modes are given at their transverse frequencies, with only the Raman area that is scattered within about 15 cm⁻¹ of those. Their longitudinal and oblique waves scatter at other frequencies, and are left out of the lines, the total and the shares.", "The vibrations are calculated without spin–orbit coupling, which can shift them with such heavy atoms.", "The remaining notes are on the crystal's structure and ground state.", "With spin–orbit coupling a gap in r²SCAN is usually too narrow, so it needn't be nearer the real one than the gap without."], "caution": "Some of these results are doubtful; see the notes after them.", "structure": {"cell": {"a": 12.788, "b": 5.608, "c": 10.306, "beta": 114.56}, "sites": [["Bi", "2a", 0, 0, 0], ["Bi", "2b", 0, 0.0673, 0.5], ["Bi", "4c", 0.2251, 0.5085, 0.0986], ["Te", "4c", -0.0006, 0.552, 0.2493], ["Te", "4c", 0.2328, 0.6301, 0.6354], ["O", "4c", 0.0685, 0.767, 0.4058], ["O", "4c", 0.0784, 0.331, 0.9065], ["O", "4c", 0.1003, 0.6675, 0.1662], ["O", "4c", 0.0989, 0.3019, 0.3584], ["O", "4c", 0.1033, 0.7924, 0.874], ["O", "4c", 0.111, 0.4527, 0.6699], ["O", "4c", 0.1833, 0.9416, 0.6541], ["O", "4c", 0.1849, 0.148, 0.1585]], "relaxed_in": "r²SCAN", "starting_structure": "a calculated one from the Alexandria database"}, "values": {"lines_allowed_by_symmetry": 69, "strongest_line_cm-1": 153, "strongest_line_percent_of_area": 8, "strongest_line_efficiency_1e-9_per_cm_per_sr": 290, "total_efficiency_1e-9_per_cm_per_sr": 3600, "lines": [{"frequency_cm-1": 55, "symmetry": "A", "area_percent_of_strongest": 71, "kinetic_energy_and_motion": "Bi 57%, Te 34%"}, {"frequency_cm-1": 55, "symmetry": "B", "area_percent_of_strongest": 64, "kinetic_energy_and_motion": "Bi 68%, Te 25%"}, {"frequency_cm-1": 60, "symmetry": "A", "area_percent_of_strongest": 26, "kinetic_energy_and_motion": "Bi 46%, Te 35%, O 19%"}, {"frequency_cm-1": 63, "symmetry": "B", "area_percent_of_strongest": 18, "kinetic_energy_and_motion": "Bi 84%"}, {"frequency_cm-1": 70, "symmetry": "A", "area_percent_of_strongest": 52, "kinetic_energy_and_motion": "Bi 60%, Te 27%"}, {"frequency_cm-1": 83, "symmetry": "A", "area_percent_of_strongest": 45, "kinetic_energy_and_motion": "Bi 89%"}, {"frequency_cm-1": 85, "symmetry": "B", "area_percent_of_strongest": 13, "kinetic_energy_and_motion": "Bi 75%, Te 19%"}, {"frequency_cm-1": 87, "symmetry": "B", "area_percent_of_strongest": 10, "kinetic_energy_and_motion": "Bi 57%, Te 31%"}, {"frequency_cm-1": 109, "symmetry": "A", "area_percent_of_strongest": 87, "kinetic_energy_and_motion": "Bi 61%, O 20%, Te 19%"}, {"frequency_cm-1": 112, "symmetry": "B", "area_percent_of_strongest": 5, "kinetic_energy_and_motion": "Bi 73%, O 15%"}, {"frequency_cm-1": 119, "symmetry": "B", "area_percent_of_strongest": 16, "kinetic_energy_and_motion": "Bi 40%, Te 38%, O 22%"}, {"frequency_cm-1": 119, "symmetry": "A", "area_percent_of_strongest": 20, "kinetic_energy_and_motion": "Bi 49%, O 33%, Te 18%"}, {"frequency_cm-1": 125, "symmetry": "B", "area_percent_of_strongest": 11, "kinetic_energy_and_motion": "O 48%, Te 27%, Bi 25%"}, {"frequency_cm-1": 130, "symmetry": "A", "area_percent_of_strongest": 23, "kinetic_energy_and_motion": "Te 64%, Bi 25%"}, {"frequency_cm-1": 135, "symmetry": "B", "area_percent_of_strongest": 3, "kinetic_energy_and_motion": "Bi 56%, Te 24%, O 20%"}, {"frequency_cm-1": 153, "symmetry": "A", "area_percent_of_strongest": 100, "kinetic_energy_and_motion": "Te 52%, O 41%"}, {"frequency_cm-1": 155, "symmetry": "B", "area_percent_of_strongest": 31, "kinetic_energy_and_motion": "Te 41%, Bi 33%, O 27%"}, {"frequency_cm-1": 164, "symmetry": "B", "area_percent_of_strongest": 11, "kinetic_energy_and_motion": "O 63%, Bi 26%"}, {"frequency_cm-1": 165, "symmetry": "A", "area_percent_of_strongest": 16, "kinetic_energy_and_motion": "O 68%, Te 27%"}, {"frequency_cm-1": 170, "symmetry": "B", "area_percent_of_strongest": 15, "kinetic_energy_and_motion": "O 50%, Te 40%"}, {"frequency_cm-1": 174, "symmetry": "A", "area_percent_of_strongest": 23, "kinetic_energy_and_motion": "O 68%, Te 19%"}, {"frequency_cm-1": 186, "symmetry": "B", "area_percent_of_strongest": 6, "kinetic_energy_and_motion": "O 65%, Te 21%"}, {"frequency_cm-1": 195, "symmetry": "A", "area_percent_of_strongest": 7, "kinetic_energy_and_motion": "O 50%, Te 38%"}, {"frequency_cm-1": 197, "symmetry": "A", "area_percent_of_strongest": 40, "kinetic_energy_and_motion": "Te 62%, O 26%"}, {"frequency_cm-1": 210, "symmetry": "B", "area_percent_of_strongest": 10, "kinetic_energy_and_motion": "O 51%, Te 38%"}, {"frequency_cm-1": 226, "symmetry": "B", "area_percent_of_strongest": 10, "kinetic_energy_and_motion": "O 60%, Te 33%"}, {"frequency_cm-1": 238, "symmetry": "A", "area_percent_of_strongest": 40, "kinetic_energy_and_motion": "O 77%, Te 22%"}, {"frequency_cm-1": 250, "symmetry": "B", "area_percent_of_strongest": 10, "kinetic_energy_and_motion": "O 93%"}, {"frequency_cm-1": 257, "symmetry": "A", "area_percent_of_strongest": 10, "kinetic_energy_and_motion": "O 90%"}, {"frequency_cm-1": 263, "symmetry": "B", "area_percent_of_strongest": 26, "kinetic_energy_and_motion": "O 93%"}, {"frequency_cm-1": 269, "symmetry": "A", "area_percent_of_strongest": 21, "kinetic_energy_and_motion": "O 97%"}, {"frequency_cm-1": 270, "symmetry": "B", "area_percent_of_strongest": 1, "kinetic_energy_and_motion": "O 91%"}, {"frequency_cm-1": 282, "symmetry": "B", "area_percent_of_strongest": "<1", "kinetic_energy_and_motion": "O 94%"}, {"frequency_cm-1": 296, "symmetry": "A", "area_percent_of_strongest": 3, "kinetic_energy_and_motion": "O 95%"}, {"frequency_cm-1": 299, "symmetry": "A", "area_percent_of_strongest": 12, "kinetic_energy_and_motion": "O 98%"}, {"frequency_cm-1": 328, "symmetry": "B", "area_percent_of_strongest": 2, "kinetic_energy_and_motion": "O 63%, Te 35%"}, {"frequency_cm-1": 341, "symmetry": "B", "area_percent_of_strongest": 8, "kinetic_energy_and_motion": "O 94%"}, {"frequency_cm-1": 343, "symmetry": "A", "area_percent_of_strongest": 23, "kinetic_energy_and_motion": "O 88%"}, {"frequency_cm-1": 357, "symmetry": "B", "area_percent_of_strongest": 3, "kinetic_energy_and_motion": "O 82%, Te 16%"}, {"frequency_cm-1": 358, "symmetry": "A", "area_percent_of_strongest": 6, "kinetic_energy_and_motion": "O 65%, Te 33%"}, {"frequency_cm-1": 374, "symmetry": "A", "area_percent_of_strongest": 3, "kinetic_energy_and_motion": "O 92%"}, {"frequency_cm-1": 375, "symmetry": "B", "area_percent_of_strongest": 3, "kinetic_energy_and_motion": "O 92%"}, {"frequency_cm-1": 383, "symmetry": "B", "area_percent_of_strongest": 3, "kinetic_energy_and_motion": "O 67%, Te 31%"}, {"frequency_cm-1": 389, "symmetry": "A", "area_percent_of_strongest": 14, "kinetic_energy_and_motion": "O 94%"}, {"frequency_cm-1": 407, "symmetry": "A", "area_percent_of_strongest": 5, "kinetic_energy_and_motion": "O 87%"}, {"frequency_cm-1": 408, "symmetry": "B", "area_percent_of_strongest": 4, "kinetic_energy_and_motion": "O 95%"}, {"frequency_cm-1": 423, "symmetry": "A", "area_percent_of_strongest": 7, "kinetic_energy_and_motion": "O 97%"}, {"frequency_cm-1": 431, "symmetry": "A", "area_percent_of_strongest": 5, "kinetic_energy_and_motion": "O 87%"}, {"frequency_cm-1": 436, "symmetry": "B", "area_percent_of_strongest": 3, "kinetic_energy_and_motion": "O 99%"}, {"frequency_cm-1": 439, "symmetry": "B", "area_percent_of_strongest": 3, "kinetic_energy_and_motion": "O 90%"}, {"frequency_cm-1": 451, "symmetry": "A", "area_percent_of_strongest": 14, "kinetic_energy_and_motion": "O 93%"}, {"frequency_cm-1": 490, "symmetry": "B", "area_percent_of_strongest": 4, "kinetic_energy_and_motion": "O 97%; stretches Te–O"}, {"frequency_cm-1": 498, "symmetry": "B", "area_percent_of_strongest": 10, "kinetic_energy_and_motion": "O 93%"}, {"frequency_cm-1": 503, "symmetry": "A", "area_percent_of_strongest": 39, "kinetic_energy_and_motion": "O 97%; stretches Te–O"}, {"frequency_cm-1": 514, "symmetry": "A", "area_percent_of_strongest": 23, "kinetic_energy_and_motion": "O 96%"}, {"frequency_cm-1": 539, "symmetry": "A", "area_percent_of_strongest": 3, "kinetic_energy_and_motion": "O 96%; stretches Te–O"}, {"frequency_cm-1": 539, "symmetry": "B", "area_percent_of_strongest": "<1", "kinetic_energy_and_motion": "O 94%; stretches Te–O"}, {"frequency_cm-1": 568, "symmetry": "A", "area_percent_of_strongest": "<1", "kinetic_energy_and_motion": "O 94%; stretches Te–O"}, {"frequency_cm-1": 577, "symmetry": "B", "area_percent_of_strongest": "<1", "kinetic_energy_and_motion": "O 95%; stretches Te–O"}, {"frequency_cm-1": 603, "symmetry": "B", "area_percent_of_strongest": "<1", "kinetic_energy_and_motion": "O 97%; stretches Te–O"}, {"frequency_cm-1": 619, "symmetry": "B", "area_percent_of_strongest": "<1", "kinetic_energy_and_motion": "O 93%; stretches Te–O"}, {"frequency_cm-1": 629, "symmetry": "A", "area_percent_of_strongest": 10, "kinetic_energy_and_motion": "O 96%; stretches Te–O"}, {"frequency_cm-1": 637, "symmetry": "A", "area_percent_of_strongest": 20, "kinetic_energy_and_motion": "O 96%; stretches Te–O"}, {"frequency_cm-1": 657, "symmetry": "B", "area_percent_of_strongest": 17, "kinetic_energy_and_motion": "O 96%; stretches Te–O"}, {"frequency_cm-1": 683, "symmetry": "A", "area_percent_of_strongest": 33, "kinetic_energy_and_motion": "O 94%; stretches Te–O"}, {"frequency_cm-1": 694, "symmetry": "B", "area_percent_of_strongest": 10, "kinetic_energy_and_motion": "O 94%; stretches Te–O"}, {"frequency_cm-1": 720, "symmetry": "A", "area_percent_of_strongest": 49, "kinetic_energy_and_motion": "O 99%; stretches Te–O"}, {"frequency_cm-1": 723, "symmetry": "B", "area_percent_of_strongest": 23, "kinetic_energy_and_motion": "O 99%; stretches Te–O"}, {"frequency_cm-1": 739, "symmetry": "A", "area_percent_of_strongest": 38, "kinetic_energy_and_motion": "O 91%; stretches Te–O"}], "optical_modes_by_where_symmetry_allows_them": {"Raman and infrared": "34A + 35B"}, "mean_electronic_permittivity": 5.31}, "ground_state": {"method": "r²SCAN", "program": "dft", "energy_above_hull_meV_per_atom": 0, "magnetic_order": "none"}, "notes_on_the_results": {"notes": ["The line at 109 cm⁻¹ is 87% as strong as the strongest, so a small error could make them change places.", "A spectrum might not resolve the strongest and the line at 154.7 cm⁻¹. As one line, they would have an efficiency of 380 × 10⁻⁹ per cm and steradian, but only vibrations that symmetry makes equal count as one line here.", "In the vibration at 153 cm⁻¹, with the largest move of an atom taken as 0.1 Å, the first-order changes of length include −0.01 to +0.03 Å for Te–O (1.89 to 2.00 Å long, and changing most at 2.00) and −0.01 to +0.05 Å for Bi–O (2.18 to 2.50 Å long, and changing most at 2.50).", "For the three strongest lines, the sites with at least 15% of the kinetic energy are: Te1 (36%), O1 (16%) and Te2 (16%) in the A line at 153 cm⁻¹; Bi3 (25%), Bi1 (21%), Te2 (18%) and Bi2 (15%) in the A line at 109 cm⁻¹; Bi3 (34%), Bi2 (23%) and Te2 (23%) in the A line at 55 cm⁻¹. An element's sites are numbered in the structure's order.", "A separate calculation of its harmonic spectrum, by frozen waves, found no imaginary mode at its own wavevectors.", "The remaining notes are on the crystal's structure and ground state.", "Without spin–orbit coupling, a wide gap in r²SCAN of an oxide of Bi is typically within about 10% of the measured edge of absorption."]}, "run_times": {"this_property": ["r²SCAN DFPT Γ-point phonons, permittivity and Born charges with their ground state (24 atoms, 30 k-points, further k-points of its own for the field's response): 97 s on 16 vCPUs (AMD EPYC).", "r²SCAN DFPT Raman tensors and χ⁽²⁾ with their ground state (24 atoms, 18 k-points, 32-point k-mesh for the density and further k-points of its own for the field's response): 5.1 min on 16 vCPUs (AMD EPYC).", "Together these used 1.8 vCPU-hours."]}}